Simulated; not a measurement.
{"formula": "Sr3Au4Al4", "space_group": "I-43m", "property": "Mössbauer parameters", "of": {"nucleus": "197Au"}, "method": {"name": "r²SCAN", "program": "dft", "known_error": "Those of linear gold(I) were 11 to 38% too small, and those of square-planar gold(III) up to 1.9 mm/s off, most of all where the measured one is near zero."}, "notes": ["Spin–orbit coupling is left out, which can move the gradients at and beside Au. In our tests it moved some heavy elements' by next to nothing, and Bi's in Bi₂Se₃ by over half.", "The line was fitted to shifts from −1.47 to +2.45 mm/s, so one outside that range may be further off."], "caution": "The crystal's structure or ground state is in some doubt; see the notes after the results.", "structure": {"cell": {"a": 8.019}, "sites": [["Sr", "6b", 0, 0.5, 0.5], ["Au", "8c", 0.1893, 0.1893, 0.1893], ["Al", "8c", 0.3702, 0.3702, 0.3702]], "relaxed_in": "r²SCAN", "starting_structure": "a calculated one from the Alexandria database"}, "values": {"sites": {"Au": {"isomer_shift_mm_per_s": null, "quadrupole_splitting_mm_per_s": -2.26, "Vzz_1e21_V_per_m2": -21.3, "asymmetry": 0, "Vzz_axis": "along ⟨111⟩ (towards a neighbouring Al)"}}}, "ground_state": {"method": "r²SCAN", "program": "dft", "energy_above_hull_meV_per_atom": 2, "magnetic_order": "none"}, "notes_on_the_results": {"notes": ["The parameters are for atoms at rest. Velocities are for the γ ray of 77.3 keV. The splitting has the sign of eQVzz, for the ground level's tabulated quadrupole moment Q of +547 mb (Stone, IAEA, INDC(NDS)-0833, 2021).", "At Au the isomer shift comes out as +5.43 mm/s.", "By Löwdin's projections in the DFT code, Au's d orbitals hold 9.59 electrons, and dxy + dx²−y² − (dxz + dyz)/2 − dz² is +0.08, with z along the axis of Vzz. These counts move charge from anions to cations, so they compare only between sites with like neighbours, and to about 0.03 electron. A positive imbalance makes Vzz more positive, but uneven p orbitals, which aren't counted, often outweigh it.", "The isomer shift is against a source in Pt, from the density at the nucleus by a straight line that is fitted to the measured shifts of 12 sites. It misses those by nearly a fifth of their range, so the shift isn't given as a value.", "The remaining notes are on the crystal's structure and ground state.", "Spin–orbit coupling takes the ground state's density of states at the Fermi level from 0.76 to 0.59 per eV per atom. So large a change may come from a sharp peak, and is then unreliable."]}, "run_times": {"this_property": ["r²SCAN single point with electric field gradients (11 atoms, 9×9×9 k-mesh): 40 s on 4 vCPUs (Intel Xeon).", "r²SCAN single point with electric field gradients on a coarser k-mesh as a check (11 atoms, 7×7×7 k-mesh): 22 s on 4 vCPUs (Intel Xeon).", "r²SCAN single point (11 atoms, 7×7×7 k-mesh): 17 s on 4 vCPUs (AMD EPYC).", "Together these used 5.3 vCPU-minutes."]}}